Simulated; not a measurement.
{"formula": "C18H16N2O6", "space_group": "P-1", "property": "Bader charges", "method": {"name": "r²SCAN+rVV10, with Bader's analysis of the density", "program": "our DFT code", "known_error": "In our tests on over 100 crystals, our DFT code's and VASP's mean charges of an element differed by 0.01 e in the median, and by about 0.3 e at most, in perchlorates, where our DFT code's match a calculation with all the electrons."}, "notes": ["Sites are numbered by element in the order of the structure's list, and are given only where an element's atoms differ by 0.05 e or more.", "A Bader charge is not an oxidation state: in a salt it's usually smaller, and in an alloy it also counts how the atoms share the space.", "Our own script averages the atoms' charges, and gives any maximum of the density on a bond between two like atoms of a non-metal or metalloid to those atoms.", "The remaining notes are on the crystal's structure and ground state.", "In a crystal of molecules, the gap in r²SCAN+rVV10 was typically 35 to 45% narrower than by G₀W₀ in our tests."], "structure": {"cell": {"a": 5.89, "b": 6.719, "c": 10.312, "alpha": 102.06, "beta": 97.59, "gamma": 100.3}, "sites": [["C", "2i", -0.0002, 0.168, 0.096], ["C", "2i", 0.1938, 0.9964, 0.9467], ["C", "2i", 0.2222, 0.2427, 0.6964], ["C", "2i", 0.2365, 0.0417, 0.6375], ["C", "2i", 0.3586, 0.8874, 0.2558], ["C", "2i", 0.373, 0.6886, 0.1925], ["C", "2i", 0.4167, 0.3791, 0.7832], ["C", "2i", 0.4469, 0.9746, 0.6596], ["C", "2i", 0.4693, 0.7644, 0.5947], ["H", "2i", 0.0016, 0.6981, 0.8249], ["H", "2i", 0.0624, 0.2982, 0.6759], ["H", "2i", 0.0841, 0.9337, 0.5743], ["H", "2i", 0.1956, 0.9392, 0.2406], ["H", "2i", 0.2233, 0.5847, 0.1238], ["H", "2i", 0.3082, 0.5067, 0.4716], ["H", "2i", 0.3505, 0.9932, 0.9025], ["H", "2i", 0.4502, 0.341, 0.1108], ["O", "2i", 0.2765, 0.645, 0.5182], ["O", "2i", 0.343, 0.2935, 0.3889], ["O", "2i", 0.3933, 0.5703, 0.8413], ["N", "2i", 0.1933, 0.164, 0.0423]], "relaxed_in": "r²SCAN+rVV10", "starting_structure": "a measured one from the Crystallography Open Database"}, "values": {"mean_charges_e": {"C": 0.36, "H": 0.23, "O": -1.24, "N": -1.31}, "charges_of_unlike_sites_e": {"C1": 0.56, "C2": 0.56, "C3": -0.02, "C4": -0.03, "C5": -0.04, "C6": -0.03, "C7": 0.59, "C8": -0.01, "C9": 1.64, "H1": 0.12, "H2": 0.08, "H3": 0.1, "H4": 0.08, "H5": 0.05, "H6": 0.66, "H7": 0.11, "H8": 0.63}, "mean_basin_volumes_Å3": {"C": 9.5, "H": 4.9, "O": 17.1, "N": 14.7}}, "ground_state": {"method": "r²SCAN+rVV10", "program": "our DFT code", "energy_above_hull_meV_per_atom": 201, "magnetic_order": "none"}, "notes_on_the_results": {"notes": ["The remaining notes are on the crystal's structure and ground state.", "Its volume ends 5% smaller than in the measured structure from which it began. The calculation leaves out thermal and zero-point expansion."]}, "run_times": {"this_property": ["Our DFT code, r²SCAN+rVV10 single point with Bader charges (42 atoms, 120 k-points): 27 s on 16 vCPUs (AMD EPYC)."]}}